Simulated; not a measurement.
{"formula": "CaAu2Ga5", "space_group": "C2/m", "property": "optical response and colour of a metal", "method": {"name": "r²SCAN", "program": "dft", "known_error": "In our tests on 21 metals, its reflectance near 633 nm missed the measured one by 4 percentage points in the median, but by 19 to 28 in copper, TiN and AuAl₂, and in an earlier test by 38 in VN."}, "notes": ["The spectrum is that of independent particles, without local fields or spin–orbit coupling. The free electrons' damping isn't calculated, but taken as 0.1 eV. The transitions between bands are smeared by 0.1 eV, and their lifetimes, which would smooth peaks and dips, are left out.", "A reflectance is a flat surface's at normal incidence, and the colour is that of its mirror reflection in daylight. They and ε are means over polarisations. The film is free-standing and has that mean ε, and the sunlight is AM1.5G. The sphere is far smaller than the wavelength, and a value for a range is a mean over photon energy.", "r²SCAN puts the filled d bands of Au too high, so any transitions from them begin too low, in a true metal by some tenths of an eV.", "The lowest plasmon is taken as the first energy at which ε₁ rises through zero with an ε₂ under 2, or under 5 if that zero is sharp. The strongest peak of energy loss can lie far higher. Over 8 eV ε₁ often grazes zero, so the plasmon can be many eV wide, and another zero could have counted. Its energy hasn't been tested against measurement."], "structure": {"cell": {"a": 10.707, "b": 7.482, "c": 4.084, "beta": 110.25}, "sites": [["Ca", "2a", 0, 0, 0], ["Au", "4i", 0.2401, 0, 0.7127], ["Ga", "2b", 0, 0.5, 0], ["Ga", "8j", 0.1364, 0.3111, 0.6514]], "relaxed_in": "r²SCAN", "starting_structure": "a guess, made by putting other elements into a known structure and scaling its cell"}, "values": {"unscreened_plasma_energy_of_free_electrons_eV": 5.48, "least_unscreened_plasma_energy_over_polarisations_eV": 5.0, "polarisation_of_plasmon_and_onset": "in the direction in which the crystal conducts best", "lowest_plasmon_eV": 13.43, "interband_onset_eV": null, "reflectance_percent": {"450 nm": 68, "550 nm": 68, "633 nm": 68, "650 nm": 68}, "permittivity_at_633_nm": {"ε1": -11, "ε2": 31}, "interband_ε2": {"0.5 eV": 62, "0.75 eV": 48, "1 eV": 41, "1.25 eV": 43, "1.5 eV": 40, "2 eV": 30, "3 eV": 14, "5 eV": 4.1}, "plasmonic_quality_−ε1/ε2_at_633_nm": 0.35, "colour_CIELAB": {"L*": 86, "a*": 0, "b*": 0, "C*": 0}, "sunlight_absorbed_by_an_opaque_piece_percent": 31, "daylight_through_a_10_nm_film_percent": 14, "width_of_hyperbolic_range_eV": 0.0, "absorption_of_a_small_sphere_in_water_um2_per_um3": {"400 to 700 nm": 11, "700 to 1350 nm": 3.4}, "mean_interband_ε2_from_800_to_2500_nm": 45}, "ground_state": {"method": "r²SCAN", "program": "dft", "energy_above_hull_meV_per_atom": 79, "magnetic_order": "none"}, "notes_on_the_results": {"notes": ["The free electrons' plasma energy is 5.48 eV (5.9 at 4° from c, 5.5 nearly perpendicular to the bc plane and 5.0 along b). The plasmon is given for light polarised in the direction in which the crystal conducts best. That polarisation's ε₁ first rises through zero at 1.37 eV, but with an ε₂ of 34 that is too damped to count as a plasmon. The lowest zero that is sharp, or has little loss, is the plasmon at 13.43 eV.", "For light polarised in the direction in which the crystal conducts best, the ε₂ of the transitions between bands is already over 1 at 0.3 eV, the lowest energy that is looked at, so no onset is given. A clear window, in which it stays under 1 just above the plasmon, is looked for only where the plasmon lies under 5 eV.", "At 633 nm, depending on the polarisation, the reflectance runs from 66 to 69%, a contrast of 3 points.", "The absorption of a small sphere of it in water has no strong, clear peak between 0.5 and 5 eV, but rises to 112 μm² per μm³ by 5 eV. The sphere's plasmon needs ε₁ near −3.5 and a small ε₂.", "From 1.37 eV to 1.56 eV, ε₁ is negative for one polarisation and positive for another. But to count as hyperbolic it has to be larger in size than ε₂ in both, and no such range is 0.05 eV wide. Within that stretch it comes nearest at 1.48 eV, where ε is −21 + 44i nearly perpendicular to the bc plane and 1.7 + 37i at 8° from c."]}, "run_times": {"this_property": ["r²SCAN single point with independent-particle optics (8 atoms, 384 k-points, 192-point k-mesh for the optics, 108 bands, k·p interpolation between the k-points): 2.0 min on 4 vCPUs (AMD EPYC)."]}}